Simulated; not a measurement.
{"formula": "SeF", "space_group": "P1", "property": "second-order optical susceptibility", "method": {"name": "r²SCAN perturbation theory to third order, for the electrons at low frequency with the ions held, on the structure from r²SCAN+rVV10", "program": "The DFT code, with our own scripts for the figures over directions", "known_error": "In our tests on CdTe, ZnGeP₂, GaAs and ZnO, whose gaps in r²SCAN are under 1.5 eV, the largest entries were 1.2, 1.2, 1.35 and 3.2 times those measured with infrared light (ZnO's by Zu et al., arXiv:2304.14532), and a smaller entry was far rougher."}, "notes": ["The response has local fields but no excitons, and keeps r²SCAN's own gap, which is about 1.5 eV on its k-mesh, though a mesh can miss the band edges.", "d is half of χ⁽²⁾, in Voigt's notation with x along a and y in the plane of a and b. Symmetry, and Kleinman's at low frequency, gives the entries that aren't listed, and all change sign in the inverted crystal.", "A powder's d is Kurtz and Perry's root mean square over orientations, which ignores phase matching. The largest d is a size, without its sign.", "The remaining notes are on the crystal's structure and ground state.", "The gap of a halide in r²SCAN+rVV10 is typically 25 to 35% too narrow, by our tests."], "values": {"powder_d_pm_per_V": 25.5, "largest_d_with_pump_and_harmonic_polarised_alike_pm_per_V": 55.6, "light_polarised_for_that_d": "at θ = 72° from z and φ = −147° from x", "d_pm_per_V": {"d16": -20.3, "d11": -19.5, "d31": 18.5, "d12": -18.0, "d33": 11.1, "d13": -4.94, "d14": 2.01, "d23": -0.6, "d32": 0.17, "d22": -0.04}, "refractive_indices_for_light_polarised": {"at θ = 55° from z and φ = 92° from x": 1.85, "at θ = 36° from z and φ = −81° from x": 1.868, "at θ = 86° from z and φ = −175° from x": 2.595}, "miller_ratio_pm_per_V": 0.57}, "structure": {"cell": {"a": 4.874, "b": 4.861, "c": 7.541, "alpha": 100.57, "beta": 103.21, "gamma": 105.19}, "sites": [["Se", "1a", 0, 0, 0], ["Se", "1a", 0.0069, 0.6572, 0.6195], ["Se", "1a", 0.3664, 0.8581, 0.189], ["Se", "1a", 0.5623, 0.6185, -0.0212], ["F", "1a", 0.131, 0.9684, 0.5235], ["F", "1a", 0.6583, 0.6945, 0.5509], ["F", "1a", 0.8182, 0.3326, 0.6877], ["F", "1a", 0.9585, 0.4286, 0.4031]], "relaxed_in": "r²SCAN+rVV10", "starting_structure": "a calculated one from the Alexandria database"}, "ground_state": {"method": "r²SCAN+rVV10", "program": "dft", "energy_above_hull_meV_per_atom": 40, "magnetic_order": "none"}, "notes_on_the_results": {"notes": ["Miller's ratio is the powder's d over the cube of the mean linear susceptibility. The run bounds its own numerical error at 0.04 pm/V in an entry of d.", "The remaining notes are on the crystal's structure and ground state.", "Another structure of this formula, one from Alexandria in space group P1 too but with its atoms arranged differently, lies 7 meV per atom below the crystal."]}, "run_times": {"this_property": ["r²SCAN DFPT Raman tensors and χ⁽²⁾ with their ground state (8 atoms, 75 k-points, 486-point k-mesh for the density and further k-points of its own for the field's response): 22 min on 16 vCPUs (Intel Xeon)."]}}